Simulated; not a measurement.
{"material": "amorphous SiO₂/largely crystalline HfO₂ with an oxide layer of 50% Na and 50% Zr", "family": "dipole layers between amorphous silica and largely crystalline hafnia", "design": {"dopant": "Zr", "codopant": "Na", "share": 50}, "added_cations_1e14_per_cm2": {"Na": 3.63, "Zr": 3.63}, "method": "Learned potentials made this structure. NEP89 quenched the two films, and PET-MAD relaxed them, and then, with every mass set to 25 u, melted the middle of the stack at 5000 K, held it at 3200 K for 4.5 ps, cooled it to 1400 K in 9 ps and then to 100 K, and relaxed it. r²SCAN at 500 eV (PAW, Γ point, dipole correction) then relaxed it for up to 12 steps, towards 0.12 eV/Å. Atoms tagged 0 stayed where the potentials put them, and those tagged 2 moved as one body. The undoped stacks' and crystalline oxides' values were calculated beforehand in the DFT code, with the same PAW files. A threshold shift is the vacuum step of a blank, which is the same stack with a layer of HfO₂, less this stack's.", "check_against_measurements": "This method missed its check: for six elements, differences between mean shifts were 0.32 V off, where 0.25 was allowed and predicting no change gives 0.44. That supports a large change's direction, and not its size. The other quantities are unchecked. No measured shift was compared for Na. No measured shift was compared for Zr.", "limits": "There is no silicon channel, gate metal or fixed charge, and the layer was put at the interface by hand. The potentials have no explicit long-range electrostatics. PET-MAD's energies favour large dipoles more than r²SCAN's do, so it probably exaggerates differences between layers. The slab's free faces can set its gap. The melt's height is fixed by an assumed volume for each oxide, which the added thickness mostly repeats.", "note": "This is one small glass. Its step scatters from glass to glass by 0.6 to 1.2 V, depending on the layer, so only the mean of many is a prediction. A state's shares are as the DFT code divides it among the atoms, and another division would give other shares.", "zero_of_the_shifts": "The blank only adds HfO₂ to HfO₂, which should shift nothing, yet its vacuum step lies 0.26 ± 0.05 V from that of the stack with no layer, for an unknown cause. So the zero of these shifts is unsure by about that much, and those from the blank were mostly more negative than the measured ones.", "threshold_shift_of_all_cells_V": {"mean": -0.966, "standard_error": 0.083, "cells": 127, "mean_from_the_stack_with_no_layer": -0.701}, "r2SCAN": {"vacuum_step_hafnia_less_silica_eV": 0.023, "slab_gap_eV": 3.754, "highest_filled_state_shares": {"Si": 0.0, "O": 0.95, "Hf": 0.05, "Na": 0.0, "Zr": 0.0}, "lowest_empty_state_shares": {"Si": 0.01, "O": 0.41, "Hf": 0.36, "Na": 0.01, "Zr": 0.22}, "threshold_shift_V": -1.639, "largest_force_left_eV_per_angstrom": 0.11, "dopants": {"Na": {"effective_coordination_number": 3.49, "oxygen_bond_angstrom": 2.343, "share_of_its_oxygens_on_Si": 0.5, "share_of_its_oxygens_on_Hf": 0.57}, "Zr": {"effective_coordination_number": 5.37, "oxygen_bond_angstrom": 2.072, "share_of_its_oxygens_on_Si": 0.43, "share_of_its_oxygens_on_Hf": 0.71}}, "Si_O_Si_bridges": 42, "oxygens_on_one_Si": 12, "O_O_bonds": 0}, "structure_from_the_learned_potentials": {"cell_angstrom": [10.5, 10.5, 29.0], "elements": "Si O Si O O O O O O Si O O O O Si Si O Si O Si O O O O Si O Si Si O O Si O O Si Si Si O O O Si O Si O O O Si Si Si Si O O O O O O O O O O O Si Si O O Si O O Si O O O O Hf O O O O O O O O O O O Hf Hf Hf O Hf O O O O O Hf Hf O O Hf O Hf O O O Hf O O O O Hf Hf O O Hf O O O O Hf Hf O O Hf Hf O O Hf O O Hf O O O Hf Hf O O O Hf O Hf O Hf O O O O O Na Na Zr O O O Zr O O Na Na Zr O Zr", "tags": "111010101100101011100001100001100000100110101101111001101110001000011100111121222112111212221112212122221211222122212111211211122111122112212222111111111111111111", "positions_angstrom": [[1.432, 7.074, 13.721], [0.062, 1.094, 10.707], [4.078, 8.441, 14.472], [9.895, 1.526, 6.407], [4.531, 9.126, 15.862], [2.95, 8.216, 5.684], [5.339, 4.796, 17.431], [3.954, 6.67, 9.109], [4.807, 3.069, 19.367], [10.118, 1.238, 12.292], [7.539, 0.433, 5.638], [5.524, 9.154, 5.609], [1.199, 5.493, 13.77], [8.316, 4.594, 8.05], [6.315, 9.722, 11.008], [4.426, 3.384, 8.932], [2.882, 7.352, 14.433], [7.024, 5.203, 8.875], [2.059, 2.665, 10.49], [0.412, 2.685, 6.949], [1.203, 8.597, 7.596], [1.874, 0.763, 8.574], [1.94, 2.366, 6.533], [6.453, 6.731, 8.514], [6.872, 7.802, 13.249], [10.326, 4.081, 6.384], [7.068, 9.426, 6.08], [8.041, 10.284, 8.679], [0.317, 2.795, 8.578], [5.499, 8.507, 10.218], [3.283, 2.726, 11.541], [9.375, 7.399, 7.63], [2.1, 6.208, 7.179], [9.219, 7.242, 6.012], [4.06, 9.236, 6.339], [2.875, 1.327, 7.384], [3.165, 1.312, 12.345], [3.12, 4.274, 8.604], [8.546, 5.795, 5.687], [8.258, 5.527, 11.73], [10.051, 1.132, 17.994], [1.636, 7.568, 6.406], [8.021, 7.787, 14.381], [5.764, 4.244, 8.579], [7.504, 4.932, 10.406], [3.444, 0.769, 13.871], [8.265, 1.59, 6.515], [5.142, 7.735, 8.843], [0.558, 6.869, 10.818], [4.552, 3.04, 10.539], [7.697, 10.085, 10.198], [0.289, 7.352, 5.479], [3.415, 0.221, 6.34], [9.727, 6.086, 11.292], [1.355, 7.474, 12.121], [9.588, 9.929, 8.343], [8.445, 4.488, 12.935], [5.375, 0.446, 11.153], [6.963, 9.158, 12.389], [7.849, 1.303, 8.094], [10.303, 8.498, 8.393], [2.657, 5.803, 8.653], [1.524, 5.998, 9.827], [7.112, 9.356, 7.712], [8.732, 4.411, 6.506], [4.313, 8.902, 7.89], [8.168, 8.371, 5.478], [1.042, 1.79, 9.611], [0.07, 3.834, 15.5], [0.064, 8.14, 9.939], [4.19, 2.051, 8.03], [7.878, 3.098, 6.013], [3.605, 10.128, 18.165], [0.416, 2.526, 13.036], [2.03, 6.492, 17.39], [0.281, 8.402, 18.759], [0.746, 4.258, 23.521], [4.236, 0.514, 19.848], [4.248, 4.258, 23.521], [0.747, 9.507, 23.522], [9.499, 1.849, 21.512], [3.363, 8.421, 19.046], [10.3, 10.313, 13.043], [7.747, 9.506, 23.521], [9.076, 3.051, 14.192], [6.027, 4.651, 19.284], [8.557, 2.547, 17.316], [4.249, 9.506, 23.521], [2.604, 6.677, 19.385], [5.998, 9.824, 21.702], [5.996, 1.851, 21.512], [9.499, 9.823, 21.701], [9.934, 9.553, 16.375], [1.992, 9.575, 16.778], [0.879, 4.751, 17.159], [2.497, 8.356, 23.092], [4.244, 7.066, 23.459], [4.313, 5.776, 19.853], [9.498, 3.107, 23.094], [2.588, 4.034, 16.001], [4.248, 5.691, 21.991], [7.75, 4.257, 23.522], [7.75, 7.065, 23.462], [4.249, 1.817, 23.468], [9.415, 6.791, 19.295], [2.497, 4.576, 21.703], [7.323, 3.113, 18.804], [9.91, 6.28, 17.305], [9.498, 4.571, 21.699], [5.998, 3.106, 23.095], [9.498, 8.356, 23.093], [8.298, 8.407, 19.127], [0.748, 7.065, 23.465], [4.249, 0.444, 21.996], [2.492, 7.102, 21.508], [4.705, 1.578, 17.26], [0.748, 1.816, 23.467], [0.38, 7.855, 14.694], [0.829, 0.693, 16.316], [0.72, 7.982, 16.801], [2.5, 1.854, 21.513], [7.368, 10.362, 14.833], [9.468, 10.025, 19.258], [2.498, 3.108, 23.096], [0.729, 0.399, 19.962], [0.729, 5.934, 19.866], [1.027, 2.272, 19.24], [5.999, 4.574, 21.703], [5.999, 7.1, 21.51], [6.04, 1.344, 19.103], [7.734, 5.719, 19.791], [2.173, 1.31, 14.807], [2.13, 1.494, 17.789], [7.749, 0.441, 21.994], [0.747, 5.693, 21.992], [5.59, 9.923, 18.026], [10.197, 3.556, 18.323], [7.748, 1.815, 23.464], [0.749, 0.444, 21.995], [7.308, 1.045, 17.323], [7.75, 5.691, 21.992], [9.501, 7.099, 21.51], [5.998, 8.356, 23.091], [2.499, 9.828, 21.704], [8.608, 1.752, 12.61], [9.656, 1.374, 15.346], [3.473, 9.655, 13.541], [2.206, 3.962, 18.624], [6.064, 8.428, 19.672], [3.361, 9.812, 11.106], [3.881, 3.388, 17.509], [7.758, 0.451, 19.895], [7.871, 3.514, 15.729], [7.163, 6.607, 12.215], [1.794, 3.67, 14.153], [3.196, 3.816, 12.703], [5.37, 7.656, 13.856], [7.363, 5.772, 15.749], [6.682, 2.257, 11.451], [9.099, 9.578, 14.519], [4.814, 1.226, 14.544], [5.886, 0.247, 16.027]]}, "structure_after_r2SCAN": {"cell_angstrom": [10.5, 10.5, 29.0], "elements": "Si O Si O O O O O O Si O O O O Si Si O Si O Si O O O O Si O Si Si O O Si O O Si Si Si O O O Si O Si O O O Si Si Si Si O O O O O O O O O O O Si Si O O Si O O Si O O O O Hf O O O O O O O O O O O Hf Hf Hf O Hf O O O O O Hf Hf O O Hf O Hf O O O Hf O O O O Hf Hf O O Hf O O O O Hf Hf O O Hf Hf O O Hf O O Hf O O O Hf Hf O O O Hf O Hf O Hf O O O O O Na Na Zr O O O Zr O O Na Na Zr O Zr", "tags": "111010101100101011100001100001100000100110101101111001101110001000011100111121222112111212221112212122221211222122212111211211122111122112212222111111111111111111", "positions_angstrom": [[1.325, 6.976, 13.689], [0.046, 1.006, 10.594], [3.955, 8.4, 14.375], [9.895, 1.526, 6.407], [4.392, 9.112, 15.763], [2.95, 8.216, 5.684], [5.196, 4.582, 17.226], [3.954, 6.67, 9.109], [4.641, 2.914, 19.19], [10.072, 1.068, 12.163], [7.539, 0.433, 5.638], [5.524, 9.154, 5.609], [1.002, 5.417, 13.888], [8.316, 4.594, 8.05], [6.358, 9.659, 11.023], [4.426, 3.384, 8.932], [2.771, 7.298, 14.378], [7.026, 5.191, 8.88], [2.027, 2.677, 10.461], [0.412, 2.685, 6.949], [1.203, 8.597, 7.596], [1.874, 0.763, 8.574], [1.94, 2.366, 6.533], [6.458, 6.717, 8.506], [6.804, 7.678, 13.251], [10.326, 4.081, 6.384], [7.068, 9.426, 6.08], [8.041, 10.284, 8.679], [0.317, 2.795, 8.578], [5.508, 8.49, 10.198], [3.249, 2.73, 11.502], [9.375, 7.399, 7.63], [2.1, 6.208, 7.179], [9.219, 7.242, 6.012], [4.06, 9.236, 6.339], [2.875, 1.327, 7.384], [3.191, 1.29, 12.238], [3.12, 4.274, 8.604], [8.546, 5.795, 5.687], [8.236, 5.418, 11.744], [10.056, 1.179, 17.652], [1.636, 7.568, 6.406], [7.909, 7.681, 14.417], [5.764, 4.244, 8.579], [7.481, 4.872, 10.401], [3.468, 0.719, 13.748], [8.265, 1.59, 6.515], [5.147, 7.723, 8.836], [0.506, 6.807, 10.78], [4.541, 3.029, 10.528], [7.709, 10.071, 10.191], [0.289, 7.352, 5.479], [3.415, 0.221, 6.34], [9.658, 6.055, 11.254], [1.329, 7.314, 12.089], [9.588, 9.929, 8.343], [8.508, 4.327, 12.881], [5.419, 0.376, 11.223], [7.054, 8.961, 12.305], [7.849, 1.303, 8.094], [10.303, 8.498, 8.393], [2.657, 5.803, 8.653], [1.488, 5.962, 9.787], [7.112, 9.356, 7.712], [8.732, 4.411, 6.506], [4.313, 8.902, 7.89], [8.168, 8.371, 5.478], [1.034, 1.777, 9.591], [0.011, 3.415, 15.493], [0.051, 8.11, 9.93], [4.19, 2.051, 8.03], [7.878, 3.098, 6.013], [3.558, 9.962, 17.854], [0.368, 2.356, 12.917], [1.888, 6.355, 17.182], [0.168, 8.218, 18.607], [0.584, 4.033, 23.256], [4.118, 0.313, 19.587], [4.086, 4.034, 23.256], [0.585, 9.282, 23.257], [9.337, 1.624, 21.247], [3.254, 8.282, 18.746], [10.214, 10.087, 12.79], [7.586, 9.281, 23.256], [9.009, 2.783, 14.082], [5.839, 4.51, 19.072], [8.46, 2.522, 17.292], [4.087, 9.282, 23.256], [2.458, 6.576, 19.171], [5.836, 9.599, 21.437], [5.834, 1.626, 21.247], [9.337, 9.599, 21.436], [9.721, 9.42, 16.434], [1.853, 9.457, 16.525], [0.776, 4.598, 17.074], [2.335, 8.132, 22.827], [4.082, 6.842, 23.194], [4.136, 5.621, 19.597], [9.337, 2.882, 22.829], [2.489, 3.941, 15.871], [4.086, 5.467, 21.726], [7.588, 4.033, 23.257], [7.588, 6.84, 23.197], [4.087, 1.592, 23.203], [9.257, 6.63, 19.09], [2.336, 4.351, 21.438], [7.151, 2.944, 18.693], [9.768, 6.109, 17.061], [9.337, 4.346, 21.434], [5.836, 2.882, 22.83], [9.337, 8.131, 22.828], [8.148, 8.21, 18.706], [0.586, 6.84, 23.2], [4.087, 0.22, 21.731], [2.33, 6.878, 21.243], [4.741, 1.442, 17.066], [0.587, 1.591, 23.202], [0.252, 7.846, 14.564], [0.827, 0.623, 16.116], [0.584, 7.847, 16.675], [2.338, 1.629, 21.248], [7.33, 10.274, 14.606], [9.252, 9.875, 18.638], [2.336, 2.884, 22.831], [0.45, 0.21, 19.65], [0.594, 5.746, 19.581], [0.922, 2.081, 19.074], [5.837, 4.35, 21.438], [5.837, 6.875, 21.245], [5.931, 1.161, 18.955], [7.581, 5.548, 19.524], [2.216, 1.289, 14.676], [2.138, 1.338, 17.62], [7.587, 0.217, 21.729], [0.586, 5.469, 21.727], [5.582, 9.787, 17.832], [10.056, 3.49, 18.306], [7.586, 1.59, 23.199], [0.588, 0.219, 21.73], [7.435, 0.837, 17.176], [7.588, 5.466, 21.727], [9.339, 6.875, 21.245], [5.836, 8.132, 22.826], [2.337, 9.603, 21.439], [8.556, 1.601, 12.437], [9.696, 0.989, 14.952], [3.374, 9.606, 13.421], [2.08, 3.771, 18.446], [5.964, 8.217, 19.402], [3.41, 9.802, 11.006], [3.764, 3.177, 17.336], [7.661, 0.232, 19.64], [7.824, 3.319, 15.603], [7.088, 6.398, 12.314], [1.692, 3.558, 14.082], [3.1, 3.815, 12.658], [5.256, 7.663, 13.74], [7.887, 5.736, 15.618], [6.655, 2.229, 11.374], [9.076, 9.478, 14.395], [4.86, 1.114, 14.397], [5.931, 0.134, 15.896]]}, "run_times": ["melt and quench of 2 cells with the learned potential PET-MAD, 64 runs (162 atoms): 2,088 to 6,656 s each on 4 vCPUs (AMD EPYC, Intel Xeon).", "r²SCAN relaxation, 127 runs (162 atoms): 109 to 982 s each on 16 vCPUs (AMD EPYC, Intel Xeon).", "HSE06 single point, 4 runs (162 atoms): 477 to 1,001 s each on 16 vCPUs (AMD EPYC, Intel Xeon)."]}